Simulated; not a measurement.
{"formula": "La3Au2Zn4", "space_group": "C2/m", "property": "Mössbauer parameters", "of": {"nucleus": "197Au"}, "method": {"name": "r²SCAN", "program": "dft", "known_error": "Those of linear gold(I) were 11 to 38% too small, and those of square-planar gold(III) up to 1.9 mm/s off, most of all where the measured one is near zero."}, "notes": ["Spin–orbit coupling is left out, which can move the gradients at and beside Au. In our tests it moved some heavy elements' by next to nothing, and Bi's in Bi₂Se₃ by over half.", "The line was fitted to shifts from −1.47 to +2.45 mm/s, so one outside that range may be further off."], "values": {"sites": {"Au": {"isomer_shift_mm_per_s": null, "quadrupole_splitting_mm_per_s": 4.48, "Vzz_1e21_V_per_m2": 42.2, "asymmetry": 0.05, "Vzz_axis": "at 90° to its shortest bond (to Zn)"}}}, "structure": {"cell": {"a": 10.989, "b": 4.595, "c": 8.845, "beta": 111.56}, "sites": [["La", "2a", 0, 0, 0], ["La", "4i", 0.3281, 0, 0.3373], ["Au", "4i", 0.3938, 0, 0.7268], ["Zn", "4i", 0.0429, 0, 0.3821], ["Zn", "4i", 0.2728, 0, 0.9444]], "relaxed_in": "r²SCAN", "starting_structure": "a calculated one from the Alexandria database"}, "ground_state": {"method": "r²SCAN", "program": "dft", "energy_above_hull_meV_per_atom": 13, "magnetic_order": "none"}, "notes_on_the_results": {"notes": ["The parameters are for atoms at rest. Velocities are for the γ ray of 77.3 keV. The splitting has the sign of eQVzz, for the ground level's tabulated quadrupole moment Q of +547 mb (Stone, IAEA, INDC(NDS)-0833, 2021).", "At Au the isomer shift comes out as +5.71 mm/s.", "By Löwdin's projections in the DFT code, Au's d orbitals hold 9.62 electrons, and dxy + dx²−y² − (dxz + dyz)/2 − dz² is −0.02, with z along the axis of Vzz. These counts move charge from anions to cations, so they compare only between sites with like neighbours, and to about 0.03 electron. A positive imbalance makes Vzz more positive, but uneven p orbitals, which aren't counted, often outweigh it.", "The isomer shift is against a source in Pt, from the density at the nucleus by a straight line that is fitted to the measured shifts of 12 sites. It misses those by nearly a fifth of their range, so the shift isn't given as a value."]}, "run_times": {"this_property": ["r²SCAN single point with electric field gradients (9 atoms, 1,920 k-points): 56 s on 16 vCPUs (Intel Xeon).", "r²SCAN single point with electric field gradients on a coarser k-mesh as a check (9 atoms, 980 k-points): 2.2 min on 4 vCPUs (Intel Xeon).", "r²SCAN single point (9 atoms, 480 k-points): 19 s on 16 vCPUs (AMD EPYC).", "Together these used 29 vCPU-minutes."]}}